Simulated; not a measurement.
{"formula": "RuSb", "space_group": "Pnma", "property": "vacancy", "of": {"defect": "Sb vacancy", "ends_as": "Ru on Sb's site beside a vacancy of Ru", "charge": 0}, "method": {"name": "r²SCAN supercell, relaxed in a fixed cell", "program": "dft", "known_error": "In 25 pure metals the vacancy's energy was 0.3 eV from the measured one on average and up to 1.1 eV off; no alloy or metallic compound was checked, and of magnetic compounds only two oxides, whose O vacancies were 0.3 and 0.9 eV too high."}, "notes": ["It is in a supercell of 48 atoms that repeats every 9.6 Å.", "In the compound the chemical potential of Sb is at most its element's, and wherever it is lower, the vacancy costs less by as much.", "The values leave out spin–orbit coupling."], "caution": "Some of these results are doubtful; see the notes after them.", "values": {"formation_energy_with_its_atom_put_in_its_element_eV": 2.35, "the_same_with_no_atom_moved_eV": 4.33, "element_as": "rhombohedral Sb (space group R-3m)", "change_of_net_moment_muB": null}, "structure": {"cell": {"a": 5.885, "b": 3.807, "c": 6.607}, "sites": [["Ru", "4c", 0.0049, 0.25, 0.2077], ["Sb", "4c", 0.2008, 0.25, 0.5818]], "relaxed_in": "r²SCAN", "starting_structure": "a measured one from the Crystallography Open Database"}, "ground_state": {"method": "r²SCAN", "program": "dft", "energy_above_hull_meV_per_atom": 65, "magnetic_order": "none"}, "notes_on_the_results": {"notes": ["Relaxing moves the nearest atoms: 6 Ru by 0.14 to 2.44 Å inwards. One Ru atom moves into the empty site and leaves its own, so the defect is an antisite beside a vacancy of Ru. The distances that shorten by 0.4 Å or more, to under 3.6 Å, are 1 Ru–Ru from 3.00 to 2.42 Å, 2 Ru–Ru from 4.85 to 2.49 Å, 2 Ru–Ru from 3.34 to 2.57 Å, 2 Ru–Sb from 4.64 to 3.08 Å and 1 Ru–Ru from 3.81 to 3.30 Å.", "A learned potential (PET-OMat) gave DFT its first guess. It also pushed the atoms around this vacancy to look for other minima, and the lowest that it reached in that way led DFT to the form that counts. Such a search can miss a still lower one. Also relaxed: the same site from the undistorted crystal, 1.86 eV higher (its largest move is Ru's 0.14 Å).", "It came out with a moment of 1.6 μB, which isn't settled, since r²SCAN gives false moments to some non-magnetic metals."]}, "run_times": {"this_property": ["The learned potential PET-OMat, relaxations of a supercell with a vacancy (47 atoms, 1 defect position): 27 s on 16 vCPUs (AMD EPYC).", "r²SCAN relaxation in a fixed cell, 4 runs (18 k-points): from 6.2 min (47 atoms, 8 steps) to 17 min (47 atoms, 11 steps) on 16 vCPUs (AMD EPYC), summing to 44 min.", "r²SCAN single point, 7 runs: from 78 s (8 atoms, 1,080 k-points) to 6.6 min (47 atoms, 18 k-points, spin-polarised) on 16 vCPUs (AMD EPYC), summing to 35 min.", "r²SCAN single point (8 atoms, 108 k-points): 24 s on 4 vCPUs (Intel Xeon).", "r²SCAN single point (47 atoms, 180 k-points, spin-polarised): 45 min on 32 vCPUs (AMD EPYC).", "Together these used 46 vCPU-hours.", "Its runs, timed or not, include those on the perfect crystal, but not any shared ones behind its element's energy."]}}